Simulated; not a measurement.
{"formula": "TiAg", "space_group": "P4/nmm", "property": "relaxed structure and ground state", "method": {"name": "HSEsol", "program": "dft", "in_general": "The crystal is relaxed with density functional theory in a plane-wave PAW code, using HSEsol, a hybrid of PBEsol with a quarter of exact exchange at short range, with spin. DFT starts from a learned potential's guess (PET-MAD or PET-OMat) where that lies near the starting structure, and from the starting structure too where the guess goes far. A few collinear magnetic orders are tried wherever a moment survives, and the relaxation keeps the starting symmetry unless such an order lowers it. All this is at 0 K, for perfectly ordered crystals, without zero-point energy, spin–orbit coupling, a Hubbard U or long-range dispersion forces. Here r²SCAN relaxes each crystal first and searches its magnetic orders. HSEsol then relaxes it again on a coarser k-mesh, and its energy is corrected to the usual mesh by the change that r²SCAN shows between the two. In HSE06, where we tested it, that leaves an error of about 2 meV per atom in an insulator, and up to 20 in a metal. Where both functionals give a crystal no moments and a gap of over 0.15 eV, and r²SCAN shows that the coarser mesh displaces its structure, that is corrected in the same way.", "caveats": ["HSEsol keeps HSE06's screening length, which HSE06's authors chose partly by its agreement with 13 solids' measured band gaps."]}, "notes": ["HSEsol began from r²SCAN's result, and ran on a coarser k-mesh. Its energy is corrected to the usual mesh by the change that r²SCAN shows between the two, which in a metal leaves it uncertain by 5 to 20 meV per atom."], "structure": {"origin_choice": 2, "cell": {"a": 2.874, "c": 8.066}, "sites": [["Ti", "2c", 0.25, 0.25, 0.1144], ["Ag", "2c", 0.25, 0.25, 0.6271]], "relaxed_in": "HSEsol", "starting_structure": "a calculated one from the Materials Project", "before_relaxation": {"space_group": "P4/nmm", "origin_choice": 2, "cell": {"a": 2.904, "c": 8.133}, "sites": [["Ti", "2c", 0.25, 0.25, 0.1165], ["Ag", "2c", 0.25, 0.25, 0.6267]]}}, "values": {"volume_Å3_per_atom": 16.66, "density_g_per_cm3": 7.76, "formation_energy_eV_per_atom": -0.058, "band_gap_eV": 0.0, "magnetic_order": "none"}, "notes_on_the_results": {"notes": ["Relaxed TiAg: space group P4/nmm, 4 atoms in the primitive cell, 16.66 Å³ per atom, 7.76 g/cm³", "Neighbours: Ti has 8 Ti (4 at 2.75 and 4 at 2.87 Å) and 4 Ag at 2.91 Å [cuboctahedron]. Ag has 8 Ag (4 at 2.87 and 4 at 2.89 Å) and 4 Ti at 2.91 Å [cuboctahedron].", "Formation energy: −0.058 eV per atom, from ω-Ti (space group P6/mmm, ferrimagnetic in the lowest state that our search found in HSEsol, unlike the real metal; HSEsol puts this form 27 meV per atom lower than hcp Ti) and fcc Ag (space group Fm-3m).", "Magnetism: no moments. No lower state with moments came from a search in r²SCAN, or from a start with high spins in HSEsol.", "r²SCAN had relaxed the crystal to 17.13 Å³ per atom.", "Band gap (HSEsol): none, so it is a metal."]}, "run_times": {"this_calculation": ["r²SCAN single point, 6 runs (4 atoms): from 5 s (432 k-points, light settings) to 7 s (3,072 k-points) on 4 vCPUs (AMD EPYC), summing to 36 s.", "r²SCAN relaxation (4 atoms, 588 k-points, 6 steps): 11 s on 4 vCPUs (AMD EPYC).", "r²SCAN relaxation (4 atoms, 3,072 k-points, 6 steps): 14 s on 16 vCPUs (AMD EPYC).", "HSEsol single point, 3 runs (4 atoms, 432 k-points): from 34 s to 2.5 min (spin-polarised) on 16 vCPUs, summing to 5.5 min.", "HSEsol relaxation (4 atoms, 432 k-points, 5 steps): 3.5 min on 16 vCPUs (Intel Xeon).", "Together these used 2.5 vCPU-hours."]}}